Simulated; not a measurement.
{"formula": "DyMoO4Br", "space_group": "P-1", "property": "electric field gradients and quadrupole couplings", "method": {"name": "r²SCAN", "program": "our DFT code", "known_error": "In our tests on 74 crystals, 83 quadrupole couplings of various elements lay typically 10% from the measured ones, and within 25% four times in five, though small ones can be far off."}, "notes": ["The gradients are for atoms at rest. Vzz is the tensor's principal value of largest size. A coupling is the size of eQVzz/h, for the isotope's tabulated quadrupole moment Q (Stone, IAEA, INDC(NDS)-0833, 2021). A site's number counts its element's sites in the structure's order.", "Any hyperfine field from the 4f moments of Dy is left out.", "The remaining notes are on the crystal's structure and ground state.", "Dy is calculated as trivalent, with its 4f electrons held in the core, so their moment and levels are left out. Its PAW file is pslibrary's, regenerated with an added f projector that was set by agreement with VASP.", "The gap in r²SCAN is usually too narrow, but the 4f levels that are left out, above all Pr's and Tb's, can really lie inside a wide gap, and make the real one narrower still."], "caution": "Some of these results are doubtful; see the notes after them.", "structure": {"cell": {"a": 6.895, "b": 7.209, "c": 10.859, "alpha": 103.78, "beta": 107.73, "gamma": 94.25}, "sites": [["Dy", "2i", 0.1171, 0.3406, 0.2334], ["Dy", "2i", 0.157, 0.1112, 0.7321], ["Mo", "2i", 0.2279, 0.8151, 0.1335], ["Mo", "2i", 0.2723, 0.5898, 0.6269], ["O", "2i", 0.0956, 0.0127, 0.1814], ["O", "2i", 0.134, 0.639, 0.1997], ["O", "2i", 0.1563, 0.7855, 0.702], ["O", "2i", 0.1611, 0.7326, 0.9589], ["O", "2i", 0.1679, 0.5065, 0.4503], ["O", "2i", 0.2246, 0.4043, 0.6983], ["O", "2i", 0.462, 0.3462, 0.3311], ["O", "2i", 0.5046, 0.1205, 0.7946], ["Br", "2i", 0.2391, 0.0005, 0.4799], ["Br", "2i", 0.3136, 0.284, 0.0195]], "relaxed_in": "r²SCAN", "starting_structure": "a calculated one from the Materials Project"}, "values": {"sites": {"Dy1": {"Vzz_1e21_V_per_m2": null}, "Dy2": {"Vzz_1e21_V_per_m2": null}, "Mo1": {"Vzz_1e21_V_per_m2": 6.57, "asymmetry": 0.08, "isotope": "95Mo", "quadrupole_coupling_size_MHz": 3.5, "highest_NQR_line_MHz": 1.05}, "Mo2": {"Vzz_1e21_V_per_m2": -5.27, "asymmetry": 0.85, "isotope": "95Mo", "quadrupole_coupling_size_MHz": 2.8, "highest_NQR_line_MHz": 0.76}, "O1": {"Vzz_1e21_V_per_m2": -3.54, "asymmetry": 0.96, "isotope": "17O", "quadrupole_coupling_size_MHz": 2.19, "highest_NQR_line_MHz": 0.583}, "O2": {"Vzz_1e21_V_per_m2": -3.42, "asymmetry": 0.51, "isotope": "17O", "quadrupole_coupling_size_MHz": 2.12, "highest_NQR_line_MHz": 0.607}, "O3": {"Vzz_1e21_V_per_m2": 3.59, "asymmetry": 0.58, "isotope": "17O", "quadrupole_coupling_size_MHz": 2.23, "highest_NQR_line_MHz": 0.631}, "O4": {"Vzz_1e21_V_per_m2": 2.36, "asymmetry": 0.76, "isotope": "17O", "quadrupole_coupling_size_MHz": 1.46, "highest_NQR_line_MHz": 0.402}, "O5": {"Vzz_1e21_V_per_m2": 3.08, "asymmetry": 0.64, "isotope": "17O", "quadrupole_coupling_size_MHz": 1.91, "highest_NQR_line_MHz": 0.536}, "O6": {"Vzz_1e21_V_per_m2": 2.65, "asymmetry": 0.81, "isotope": "17O", "quadrupole_coupling_size_MHz": 1.64, "highest_NQR_line_MHz": 0.448}, "O7": {"Vzz_1e21_V_per_m2": 2.44, "asymmetry": 0.74, "isotope": "17O", "quadrupole_coupling_size_MHz": 1.51, "highest_NQR_line_MHz": 0.417}, "O8": {"Vzz_1e21_V_per_m2": 2.78, "asymmetry": 0.89, "isotope": "17O", "quadrupole_coupling_size_MHz": 1.72, "highest_NQR_line_MHz": 0.462}, "Br1": {"Vzz_1e21_V_per_m2": 8.86, "asymmetry": 0.19, "Vzz_axis": "towards a neighbouring O", "isotope": "79Br", "quadrupole_coupling_size_MHz": 66.1, "highest_NQR_line_MHz": 33.3}, "Br2": {"Vzz_1e21_V_per_m2": 12.7, "asymmetry": 0.13, "Vzz_axis": "at 20° to its shortest bond (to Dy)", "isotope": "79Br", "quadrupole_coupling_size_MHz": 94.8, "highest_NQR_line_MHz": 47.5}}}, "ground_state": {"method": "r²SCAN", "program": "our DFT code", "energy_above_hull_meV_per_atom": 0, "magnetic_order_without_4f_moments": "none"}, "notes_on_the_results": {"notes": ["In 10²¹ V/m², Vzz comes out as −13.2 (asymmetry 0.98) at Dy1 and −15.6 (asymmetry 0.53) at Dy2. That isn't given as a value, since the 4f electrons are frozen as a round shell, which leaves out their own gradient.", "By Löwdin's projections, Br1's p orbital along the axis of Vzz holds 1.75 electrons, and the two across it 1.85 each on average; Br2's p orbital along the axis of Vzz holds 1.74 electrons, and the two across it 1.88 each on average. These counts move charge from anions to cations, so they compare only between sites with like neighbours, and to about 0.03 electron. In our tests an imbalance of under 0.2 electron followed the gradient poorly.", "Where the asymmetry is near 1, Vzz's sign and axis say little.", "The remaining notes are on the crystal's structure and ground state.", "Learned potentials relaxed some other structures of this formula and put them higher, and DFT didn't calculate them, so one may still be lower."]}, "run_times": {"this_property": ["Our DFT code, r²SCAN single point with electric field gradients (28 atoms, 84 k-points): 21 s on 16 vCPUs (AMD EPYC).", "Our DFT code, r²SCAN single point (28 atoms, 84 k-points): 34 s on 16 vCPUs (AMD EPYC).", "Together these used 15 vCPU-minutes."]}}